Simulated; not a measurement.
{"formula": "Sr5Si2N6", "space_group": "C2/c", "property": "phonon spectrum", "method": {"name": "harmonic phonons by finite displacements in r²SCAN", "program": "The DFT code for the forces and phonopy 4.13 for the interpolation, with our own scripts for the force constants and sums", "known_error": "In our tests of r²SCAN on insulators without moments, the highest optical frequency at Γ, without any longitudinal shift, was typically 1.3% from the measured one (91 crystals) and the entropy at 298 K 1.2% (62), with nine in ten within about 6 and 4%, but one soft polar mode was 30% too low."}, "notes": ["The force constants are from frozen waves at 6 distinct wavevectors, on a superlattice that is at least 12 Å across.", "The LO–TO splitting is from Born charges and ε∞ found by perturbation theory with r²SCAN.", "The optical frequencies at Γ are without the shift of the longitudinal modes.", "The sums over the modes are given whether or not the crystal survives to each temperature, and leave out anharmonicity and thermal expansion.", "An instability between the calculated wavevectors could be missed, as could a weak one to a uniform strain.", "The Debye temperature is that of a Debye spectrum with the same mean frequency, and can lie far from the usual one, which rests on the sound waves.", "The dispersion's lines are in the reciprocal axes of the conventional cell, and run from Γ up to the wave that doubles the primitive cell. A point with * is interpolated, which is least sure for the lowest branches, and can make a real mode imaginary. At ζ = 0 the longitudinal modes have their shift for that direction.", "Wavevectors q are in the reciprocal axes of the conventional cell.", "The remaining notes are on the crystal's structure and ground state.", "The gap in r²SCAN is typically 20 to 30% too narrow, by our tests."], "caution": "The crystal's structure or ground state is in some doubt; see the notes after the results.", "values": {"has_imaginary_modes": false, "highest_frequency_cm-1": 888, "optical_frequencies_at_gamma_cm-1": [50, 57, 58, 71, 73, 83, 84, 99, 100, 109, 113, 119, 120, 126, 127, 135, 137, 145, 146, 156, 162, 167, 174, 176, 179, 181, 187, 188, 198, 218, 224, 224, 227, 254, 257, 264, 276, 278, 281, 300, 300, 359, 372, 390, 396, 402, 424, 426, 430, 431, 436, 468, 470, 471, 473, 524, 528, 560, 568, 589, 589, 627, 632, 715, 718, 726, 730, 732, 753, 756, 786, 806, 835, 840, 841], "highest_longitudinal_frequency_at_gamma_cm-1": 888, "frequencies_at_zone_boundary_cm-1": {"q = (0, 0, 1/2)": [35, 35, 41, 41, 60, 60, 74, 74, 90, 90, 93, 93, 103, 103, 113, 113, 131, 131, 142, 142, 150, 150, 154, 154, 166, 166, 177, 177, 186, 186, 198, 198, 219, 219, 226, 226, 257, 257, 278, 278, 301, 301, 303, 303, 364, 364, 396, 396, 411, 411, 430, 430, 432, 432, 471, 471, 487, 487, 524, 524, 565, 565, 589, 589, 634, 634, 716, 716, 729, 729, 754, 754, 783, 783, 836, 836, 841, 841], "q = (1/2, 1/2, 1/2)": [44, 58, 62, 64, 74, 82, 85, 89, 93, 95, 96, 107, 110, 116, 120, 124, 130, 133, 136, 141, 145, 149, 154, 155, 161, 166, 171, 178, 186, 191, 198, 213, 213, 220, 222, 239, 256, 259, 266, 268, 276, 282, 290, 300, 331, 347, 376, 398, 417, 425, 428, 431, 432, 441, 465, 468, 472, 477, 527, 532, 563, 568, 577, 583, 663, 670, 720, 721, 725, 729, 733, 750, 757, 784, 822, 831, 837, 862], "q = (1/2, 1/2, 0)": [44, 62, 65, 70, 72, 77, 87, 91, 92, 96, 99, 101, 111, 112, 124, 125, 133, 133, 139, 139, 143, 151, 158, 159, 160, 165, 167, 173, 182, 185, 205, 208, 216, 219, 225, 241, 257, 258, 262, 266, 279, 282, 291, 303, 332, 346, 382, 392, 412, 425, 427, 433, 437, 439, 460, 460, 477, 487, 527, 530, 565, 567, 577, 581, 664, 671, 718, 720, 728, 729, 737, 739, 761, 787, 823, 825, 841, 861], "q = (1, 0, 0)": [45, 55, 61, 63, 68, 77, 79, 89, 96, 108, 112, 112, 113, 118, 125, 125, 129, 129, 142, 154, 154, 162, 165, 166, 173, 174, 175, 181, 187, 194, 196, 207, 217, 220, 224, 225, 248, 259, 259, 266, 274, 274, 281, 286, 355, 364, 370, 378, 382, 411, 429, 429, 431, 435, 465, 468, 471, 478, 542, 542, 557, 567, 587, 590, 631, 638, 717, 720, 721, 727, 739, 754, 759, 796, 832, 855, 858, 861], "q = (1, 0, 1/2)": [56, 56, 58, 58, 76, 76, 82, 82, 105, 105, 109, 109, 116, 116, 123, 123, 140, 140, 146, 146, 155, 155, 162, 162, 171, 171, 181, 181, 186, 186, 207, 207, 211, 211, 227, 227, 255, 255, 262, 262, 276, 276, 283, 283, 358, 358, 379, 379, 393, 393, 429, 429, 432, 432, 466, 466, 476, 476, 542, 542, 562, 562, 588, 588, 635, 635, 719, 719, 726, 726, 739, 739, 781, 781, 845, 845, 860, 860]}, "dispersion_cm-1": {"(ζ, 0, 0)": {"ζ = 0": [0, 0, 0, 50, 58, 60, 71, 74, 84, 99, 100, 109, 111, 113, 119, 120, 126, 127, 135, 138, 145, 146, 156, 162, 167, 174, 176, 179, 181, 188, 198, 218, 224, 224, 227, 239, 254, 259, 264, 276, 278, 281, 300, 332, 359, 372, 390, 396, 402, 425, 426, 429, 431, 436, 468, 470, 471, 473, 528, 534, 560, 568, 589, 589, 627, 632, 715, 718, 730, 731, 738, 753, 756, 786, 835, 840, 841, 889], "ζ = 1/2*": [42, 44, 57, 66, 78, 82, 82, 86, 86, 96, 104, 105, 108, 111, 119, 122, 127, 131, 139, 148, 150, 155, 159, 165, 167, 170, 175, 176, 182, 183, 203, 209, 218, 224, 227, 235, 257, 257, 261, 269, 276, 277, 295, 314, 353, 353, 387, 392, 393, 420, 427, 431, 431, 434, 465, 466, 473, 475, 536, 537, 560, 564, 589, 590, 632, 633, 715, 720, 725, 729, 741, 745, 759, 802, 821, 843, 858, 878], "ζ = 1": [45, 55, 61, 63, 68, 77, 79, 89, 96, 108, 112, 112, 113, 118, 125, 125, 129, 129, 142, 154, 154, 162, 165, 166, 173, 174, 175, 181, 187, 194, 196, 207, 217, 220, 224, 225, 248, 259, 259, 266, 274, 274, 281, 286, 355, 364, 370, 378, 382, 411, 429, 429, 431, 435, 465, 468, 471, 478, 542, 542, 557, 567, 587, 590, 631, 638, 717, 720, 721, 727, 739, 754, 759, 796, 832, 855, 858, 861]}, "(0, ζ, 0)": {"ζ = 0": [0, 0, 0, 54, 57, 58, 71, 73, 83, 84, 99, 103, 109, 113, 120, 125, 126, 127, 135, 137, 145, 146, 156, 162, 167, 176, 176, 179, 181, 187, 188, 203, 218, 224, 227, 254, 257, 264, 265, 278, 281, 292, 300, 316, 359, 372, 390, 396, 402, 424, 426, 431, 436, 439, 468, 471, 473, 474, 525, 528, 560, 568, 589, 589, 627, 694, 715, 718, 726, 732, 743, 753, 756, 787, 806, 835, 840, 848], "ζ = 1/2*": [41, 52, 54, 60, 64, 81, 81, 87, 97, 102, 108, 111, 112, 117, 117, 121, 125, 127, 131, 141, 147, 148, 154, 160, 167, 170, 173, 180, 184, 197, 202, 203, 209, 218, 220, 250, 258, 261, 262, 270, 275, 280, 286, 298, 331, 346, 387, 405, 406, 414, 428, 432, 435, 443, 458, 463, 478, 484, 528, 531, 563, 569, 577, 581, 662, 680, 717, 720, 728, 732, 738, 751, 753, 781, 813, 828, 844, 857], "ζ = 1": [45, 55, 61, 63, 68, 77, 79, 89, 96, 108, 112, 112, 113, 118, 125, 125, 129, 129, 142, 154, 154, 162, 165, 166, 173, 174, 175, 181, 187, 194, 196, 207, 217, 220, 224, 225, 248, 259, 259, 266, 274, 274, 281, 286, 355, 364, 370, 378, 382, 411, 429, 429, 431, 435, 465, 468, 471, 478, 542, 542, 557, 567, 587, 590, 631, 638, 717, 720, 721, 727, 739, 754, 759, 796, 832, 855, 858, 861]}, "(0, 0, ζ)": {"ζ = 0": [0, 0, 0, 50, 57, 58, 71, 79, 84, 90, 99, 100, 109, 113, 119, 120, 126, 127, 135, 140, 145, 146, 156, 162, 173, 174, 176, 179, 181, 188, 189, 198, 219, 224, 224, 227, 254, 264, 276, 278, 281, 300, 300, 321, 359, 372, 390, 396, 402, 426, 429, 429, 431, 436, 470, 471, 473, 494, 525, 528, 560, 568, 589, 589, 632, 636, 715, 718, 728, 730, 753, 756, 780, 786, 835, 839, 840, 841], "ζ = 1/4*": [20, 20, 38, 48, 52, 58, 69, 83, 84, 90, 96, 99, 103, 113, 113, 116, 129, 134, 137, 141, 143, 148, 154, 162, 168, 171, 176, 180, 182, 188, 194, 198, 218, 222, 225, 227, 254, 260, 277, 280, 287, 300, 301, 316, 360, 370, 392, 399, 402, 422, 429, 429, 430, 435, 471, 473, 477, 493, 524, 527, 562, 567, 589, 589, 633, 636, 715, 718, 729, 730, 754, 755, 781, 785, 835, 838, 841, 841], "ζ = 1/2": [35, 35, 41, 41, 60, 60, 74, 74, 90, 90, 93, 93, 103, 103, 113, 113, 131, 131, 142, 142, 150, 150, 154, 154, 166, 166, 177, 177, 186, 186, 198, 198, 219, 219, 226, 226, 257, 257, 278, 278, 301, 301, 303, 303, 364, 364, 396, 396, 411, 411, 430, 430, 432, 432, 471, 471, 487, 487, 524, 524, 565, 565, 589, 589, 634, 634, 716, 716, 729, 729, 754, 754, 783, 783, 836, 836, 841, 841]}}, "density_of_states": {"bin_width_cm-1": 50, "percent_of_modes": [2, 11, 14, 12, 7, 9, 3, 3, 8, 5, 3, 5, 1, 2, 7, 3, 3, 2]}, "mean_frequency_cm-1": 346, "mean_frequency_by_element_cm-1": {"Sr": 135, "Si": 493, "N": 473}, "debye_temperature_of_the_mean_frequency_K": 664, "widest_gap_cm-1": 37, "branch_groups": [{"branches": 54, "range_cm-1": [0, 443], "kinetic_energy_percent": {"Sr": 55, "N": 35}}, {"branches": 4, "range_cm-1": [458, 494], "kinetic_energy_percent": {"N": 64, "Si": 36}}, {"branches": 2, "range_cm-1": [524, 542], "kinetic_energy_percent": {"N": 77, "Si": 22}}, {"branches": 2, "range_cm-1": [557, 569], "kinetic_energy_percent": {"N": 60, "Si": 40}}, {"branches": 2, "range_cm-1": [577, 590], "kinetic_energy_percent": {"N": 96}}, {"branches": 2, "range_cm-1": [627, 694], "kinetic_energy_percent": {"N": 58, "Si": 41}}, {"branches": 12, "range_cm-1": [715, 888], "kinetic_energy_percent": {"N": 72, "Si": 27}}], "zero_point_energy_meV_per_atom": 64.3, "vibrational_free_energy_meV_per_atom": {"50 K": 64, "100 K": 62, "200 K": 50, "298 K": 30, "600 K": -67, "1000 K": -250}, "vibrational_entropy_J_per_K_mol_atoms": {"50 K": 2.2, "100 K": 7.0, "200 K": 15.7, "298 K": 22.7, "600 K": 37.7, "1000 K": 49.8}, "isochoric_heat_capacity_J_per_K_mol_atoms": {"50 K": 4.4, "100 K": 9.6, "200 K": 15.8, "298 K": 19.2, "600 K": 23.1, "1000 K": 24.2}, "isochoric_specific_heat_at_298_K_J_per_g_K": 0.431, "mean_on_site_force_constant_N_per_m": {"Sr": 115, "Si": 488, "N": 222}, "rms_displacement_along_one_axis_at_298_K_Å": {"Sr": 0.097, "Si": 0.07, "N": 0.091}, "rms_displacement_along_one_axis_at_0_K_Å": {"Sr": 0.042, "Si": 0.042, "N": 0.059}, "rms_displacement_by_axis_at_298_K_Å": {"Sr": {"a": 0.1, "b": 0.094, "c": 0.094}, "Si": {"a": 0.068, "b": 0.074, "c": 0.065}, "N": {"a": 0.096, "b": 0.093, "c": 0.082}}}, "structure": {"cell": {"a": 10.138, "b": 6.47, "c": 13.371, "beta": 100.31}, "sites": [["Sr", "4e", 0, 0.1136, 0.25], ["Sr", "8f", 0.0596, 0.2359, 0.9955], ["Sr", "8f", 0.155, 0.4233, 0.7145], ["Si", "8f", 0.2247, 0.3649, 0.4258], ["N", "8f", 0.0653, 0.4485, 0.3745], ["N", "8f", 0.1525, 0.055, 0.6437], ["N", "8f", 0.2226, 0.083, 0.4416]], "relaxed_in": "r²SCAN", "starting_structure": "a calculated one from the Materials Project"}, "ground_state": {"method": "r²SCAN", "program": "dft", "energy_above_hull_meV_per_atom": 0, "magnetic_order": "none"}, "notes_on_the_results": {"notes": ["The zone's boundary is listed only where a wave doubles the cell. The softest mode there has 87% of its kinetic energy on Sr. Sr moves furthest.", "The remaining notes are on the crystal's structure and ground state.", "Learned potentials relaxed some other structures of this formula and put them higher, and DFT didn't calculate them, so one may still be lower."]}, "run_times": {"this_property": ["r²SCAN single point, 179 runs: from 14 s (26 atoms, 64 k-points) to 68 s (52 atoms, 32 k-points) on 16 vCPUs (AMD EPYC), summing to 94 min.", "r²SCAN DFPT permittivity and Born charges with their ground state (26 atoms, 36 k-points, further k-points of its own for the field's response): 1.9 min on 4 vCPUs (Intel Xeon 6975P-C).", "phonopy, phonon spectrum and thermal properties from given force constants (26 atoms): 8 s on 4 vCPUs (AMD EPYC).", "phonopy, phonon density of states from given force constants (26 atoms): 4 s on 4 vCPUs (AMD EPYC).", "phonopy, phonon dispersion from given force constants (26 atoms): 2 s on 4 vCPUs (AMD EPYC).", "Together these used 25 vCPU-hours."]}}